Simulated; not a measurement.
{"formula": "KSbSe2", "space_group": "P2/c", "property": "relaxed structure and ground state", "method": {"name": "vdW-DF2", "program": "VASP 6.6.1", "in_general": "The crystal is relaxed with density functional theory in VASP, a plane-wave PAW code, using vdW-DF2, a nonlocal van der Waals functional, with spin. DFT starts from a learned potential's guess (PET-MAD or PET-OMat) where that lies near the starting structure, and from the starting structure too where the guess goes far. A few collinear magnetic orders are tried wherever a moment survives, and the relaxation keeps the starting symmetry unless such an order lowers it. All this is at 0 K, for perfectly ordered crystals, without zero-point energy, spin–orbit coupling or a Hubbard U. VASP gives the energies, forces and stresses, and our own optimiser moves the atoms and the cell, with the stress corrected for the finite cutoff."}, "values": {"volume_Å3_per_atom": 35.42, "density_g_per_cm3": 3.74, "formation_energy_eV_per_atom": -0.769, "band_gap_eV": 0.97, "least_direct_gap_eV": 1.06, "magnetic_order": "none"}, "structure": {"cell": {"a": 6.673, "b": 6.626, "c": 14.004, "beta": 113.77}, "sites": [["K", "4g", 0.1286, 0.2373, 0.1224], ["Sb", "4g", 0.4201, 0.2969, 0.8783], ["Se", "4g", 0.197, 0.2662, 0.6399], ["Se", "4g", 0.3777, 0.2999, 0.3851]], "relaxed_in": "vdW-DF2", "starting_structure": "a measured one from the Crystallography Open Database", "before_relaxation": {"space_group": "P-1", "cell": {"a": 6.445, "b": 6.45, "c": 12.481, "alpha": 99.25, "beta": 99.44, "gamma": 103.16}, "sites": [["K", "2i", 0.0637, 0.3241, 0.1536], ["K", "2i", 0.4159, 0.7264, 0.5868], ["Sb", "2i", 0.0792, 0.1955, 0.6512], ["Sb", "2i", 0.4912, 0.7759, 0.086], ["Se", "2i", 0.0631, 0.2142, 0.4057], ["Se", "2i", 0.1036, 0.2157, 0.8792], ["Se", "2i", 0.4758, 0.8173, 0.8646], ["Se", "2i", 0.4909, 0.2526, 0.6762]]}}, "measured": ["The calculation began from the structure of COD 7221206 (Zeitschrift für Naturforschung B 32, 1346, 1977)."], "notes_on_the_results": {"notes": ["Relaxed KSbSe₂: space group P2/c, 16 atoms in the primitive cell, 35.42 Å³ per atom, 3.74 g/cm³", "The crystal began in space group P-1 with 16 atoms in the primitive cell, and ended within 0.03 Å of this higher symmetry.", "Neighbours: K has 6 Se at 3.32 to 3.44 Å [KSe₆ octahedron, angles 76 to 103°]. Sb has 4 Se (2 at 2.68 to 2.69 and 2 at 3.03 to 3.06 Å, the nearest two 101° apart) [SbSe₄, with angles of 87 to 176°]. Se1 has 2 Sb at 2.68 and 3.06 Å and 3 K (1 at 3.32, 1 at 3.36 and 1 at 3.44 Å). Se2 has 2 Sb at 2.69 and 3.03 Å (92° apart) and 3 K (2 at 3.36 and 1 at 3.40 Å).", "DFT ends in this structure from a learned potential's guess, which lay near the starting structure.", "Formation energy: −0.769 eV per atom, from bcc K (space group Im-3m), rhombohedral Sb (space group R-3m) and trigonal Se (space group P3_121).", "Magnetism: no moments survive from a start with parallel spins.", "Band gap (vdW-DF2): 0.97 eV, indirect, from the zone-boundary point k = (0, 0.5, 0) to the zone-boundary point k = (0.5, 0.5, 0). The least direct gap is 1.06 eV, at the zone-boundary point k = (0.5, 0.5, 0). Here k is in the reciprocal axes of the conventional cell."]}, "run_times": {"this_calculation": ["VASP, vdW-DF2 single point (16 atoms, 12 k-points, spin-polarised, light settings): 97 s on 32 vCPUs (AMD EPYC).", "The learned potential PET-OMat, finite-difference Hessian to precondition DFT's relaxation, 3 runs (16 atoms): 11 to 14 s each on 4 vCPUs (AMD EPYC), summing to 38 s.", "VASP, vdW-DF2 relaxation, 3 runs (16 atoms): from 4.7 min (8 k-points, 7 steps) to 13 min (12 k-points, 15 steps) on 32 vCPUs, summing to 24 min.", "VASP, vdW-DF2 single point with band energies (16 atoms, 16 k-points, bands at 104 k-points): 8.7 min on 32 vCPUs (AMD EPYC).", "Together these used 18 vCPU-hours."]}}